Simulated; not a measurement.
{"material": "amorphous Tm₂O₃ on 4H-SiC", "family": "amorphous insulators on GaN and silicon carbide", "design": {"channel": "4H-SiC", "host": "Tm", "guest": null, "share": 0.5, "nitrogen": 0}, "what": "one cell of amorphous Tm₂O₃", "formula": "Tm40O60", "method": "Quenched from the melt with the learned potential PET-MAD, which also gave the vibrations, and relaxed with its cell in r²SCAN (our DFT code). The gap with vibrations is from one snapshot, so its difference from the gap at rest is noisy. A gap is at Γ. It passes over one filled level for every 20 anions, and up to as many empty ones that are spread over fewer than ten atoms. The optical permittivity is from r²SCAN in VASP.", "check_against_measurements": {"summary": "Barriers for holes were compared with 18 photoemission values from three groups, mostly of simple oxides on GaN. A change of insulator within one group's values was 0.63 eV off, against 1.03 eV for predicting no change, but among the metal oxides alone it was hardly better than predicting no change. Barriers for electrons failed the same check (1.6 eV off, no better than no change), and oxynitrides, the interface's own dipole and the other properties are unchecked.", "properties": {"barrier for holes": {"bar": "missed, with an error in a change of 0.63 eV, where 0.5 was allowed and predicting no change gives 1.03", "least_change_taken_as_resolved": "0.65 eV"}}, "failed": {"barrier for electrons": "an error in a change of 1.63 eV, against a bar of 0.50 and 1.60 for predicting no change"}}, "known_limit": "Against 12 measured cases on GaN and SiC, ten of this method's conduction edges were within about 0.8 eV, as often high as low. MgO's was about 3 eV too low, and that of an oxide of Al and Ti 1.5 eV too high. So a change in the barrier for electrons between insulators was no better than predicting none. Where our DFT code holds a lanthanide's 4f shell in the core, it uses pslibrary's PAW files with an added f projector. That projector was set by agreement with VASP, so a repeat in VASP isn't wholly independent.", "caveats": ["The learned potential treated Tm as Lu. DFT has Tm with its 4f shell in the core, so the edges leave out any 4f levels.", "By our own rule, a cell is partly crystallised if its cations' strongest Bragg peak is over half a perfect crystal's. Glassy ones have 0.15 to 0.4 of it, and some lie between.", "The hybrid's gaps of these glasses can miss those of real films by about 2 eV either way. Silica's is 9.9 eV against a measured 8.9 (Afanas'ev and Stesmans, 2000), and MgO's barriers on GaN are 2.3 eV for holes and 0.1 for electrons, against a measured 1.2 and 2.8 (Supardan and colleagues, 2019)."], "quench_ps": 14.7, "partly_crystallised": true, "density_g_cm3": 9.004, "optical_permittivity_zz": 3.73, "gap_ev": {"r2scan": 4.039, "hse06": 5.03, "dielectric_dependent_pbe0": 5.932, "dielectric_dependent_pbe0_with_vibrations": 5.793}, "cations": {"Tm": {"anions_around": 6.225, "median_bond_angstrom": 2.227}}, "largest_force_left_ev_angstrom": 0.103, "structure_from_learned_potential": {"lattice_angstrom": [[11.24, 0.0, 0.0], [0.0, 11.24, 0.0], [0.0, 0.0, 11.24]], "sites_fractional": [["O", 0.1748, 0.4102, 0.2682], ["Tm", 0.4133, 0.0768, 0.0934], ["Tm", 0.8826, 0.9183, 0.1446], ["Tm", 0.5649, 0.3612, 0.1208], ["O", 0.0358, 0.8972, 0.2504], ["O", 0.791, 0.0478, 0.2578], ["O", 0.8868, 0.5955, 0.0528], ["Tm", 0.6197, 0.0947, 0.3699], ["Tm", 0.1824, 0.8441, 0.5869], ["Tm", 0.1977, 0.5712, 0.3855], ["O", 0.5567, 0.7026, 0.7392], ["O", 0.6565, 0.2371, 0.7209], ["Tm", 0.0883, 0.1165, 0.6375], ["Tm", 0.6837, 0.2411, 0.9088], ["O", 0.8132, 0.7652, 0.2387], ["O", 0.7229, 0.2674, 0.0934], ["O", 0.5555, 0.7213, 0.2578], ["O", 0.321, 0.9531, 0.4796], ["Tm", 0.3671, 0.2498, 0.341], ["O", 0.0356, 0.1441, 0.2893], ["Tm", 0.9318, 0.6942, 0.8985], ["Tm", 0.4977, 0.5467, 0.3534], ["O", 0.8238, 0.4328, 0.6059], ["O", 0.347, 0.4877, 0.4982], ["O", 0.8358, 0.8863, 0.4633], ["Tm", 0.0032, 0.4933, 0.1598], ["O", 0.4962, 0.2298, 0.9799], ["Tm", 0.2318, 0.371, 0.6239], ["O", 0.1375, 0.5471, 0.029], ["Tm", 0.5272, 0.5853, 0.9], ["O", 0.2673, 0.1408, 0.2231], ["O", 0.2067, 0.7616, 0.4143], ["Tm", 0.6924, 0.7792, 0.3805], ["O", 0.292, 0.7384, 0.6999], ["O", 0.5128, 0.1732, 0.2354], ["O", 0.7131, 0.0599, 0.926], ["O", 0.4262, 0.4019, 0.2502], ["Tm", 0.4061, 0.5996, 0.6463], ["O", 0.2559, 0.0512, 0.9815], ["O", 0.0233, 0.6023, 0.3143], ["O", 0.9297, 0.0305, 0.6993], ["Tm", 0.1813, 0.9954, 0.3282], ["Tm", 0.9042, 0.0644, 0.4183], ["O", 0.9064, 0.3667, 0.2972], ["Tm", 0.775, 0.453, 0.4061], ["O", 0.8342, 0.6729, 0.7307], ["Tm", 0.0664, 0.3058, 0.3903], ["O", 0.096, 0.4618, 0.5207], ["O", 0.0697, 0.9792, 0.4894], ["Tm", 0.1385, 0.1659, 0.084], ["O", 0.2185, 0.9985, 0.7058], ["O", 0.6079, 0.729, 0.0047], ["Tm", 0.9812, 0.7694, 0.3779], ["O", 0.5705, 0.9212, 0.4353], ["O", 0.8418, 0.8603, 0.9543], ["O", 0.475, 0.9305, 0.9885], ["O", 0.4828, 0.1833, 0.4814], ["O", 0.3378, 0.6287, 0.2519], ["O", 0.2169, 0.3118, 0.9893], ["Tm", 0.5414, 0.3199, 0.6095], ["O", 0.0924, 0.7863, 0.8621], ["O", 0.1207, 0.2731, 0.7435], ["O", 0.3799, 0.2607, 0.6965], ["O", 0.3551, 0.7149, 0.948], ["O", 0.7489, 0.1795, 0.4763], ["Tm", 0.3673, 0.0876, 0.6101], ["Tm", 0.397, 0.8135, 0.3711], ["Tm", 0.8279, 0.2437, 0.6483], ["Tm", 0.6409, 0.8897, 0.8926], ["O", 0.0315, 0.5353, 0.8023], ["Tm", 0.2863, 0.4813, 0.1273], ["Tm", 0.7157, 0.6245, 0.1225], ["O", 0.6617, 0.493, 0.2555], ["Tm", 0.3642, 0.325, 0.8788], ["O", 0.5055, 0.6965, 0.5004], ["Tm", 0.6856, 0.5793, 0.6416], ["O", 0.5426, 0.4749, 0.7329], ["O", 0.3594, 0.9121, 0.2168], ["Tm", 0.892, 0.0458, 0.8855], ["Tm", 0.5453, 0.8563, 0.6235], ["O", 0.88, 0.2438, 0.8433], ["Tm", 0.4422, 0.7779, 0.1026], ["O", 0.9724, 0.2137, 0.5258], ["O", 0.0181, 0.739, 0.5721], ["O", 0.653, 0.4864, 0.9972], ["O", 0.9662, 0.0743, 0.0551], ["O", 0.2255, 0.2159, 0.4948], ["O", 0.6047, 0.4571, 0.4931], ["Tm", 0.2032, 0.6333, 0.865], ["O", 0.9996, 0.3177, 0.0722], ["O", 0.2945, 0.4887, 0.766], ["O", 0.7022, 0.8966, 0.7078], ["Tm", 0.8718, 0.8542, 0.6441], ["Tm", 0.3089, 0.9113, 0.8592], ["Tm", 0.0427, 0.3635, 0.8909], ["O", 0.4531, 0.9691, 0.7361], ["Tm", 0.8753, 0.215, 0.1721], ["O", 0.782, 0.6354, 0.4755], ["O", 0.4199, 0.4638, 0.9992], ["Tm", 0.9686, 0.562, 0.6278]]}, "structure_after_r2scan": {"lattice_angstrom": [[11.537, -0.262, -0.345], [-0.262, 11.13, -0.135], [-0.345, -0.135, 11.101]], "sites_fractional": [["O", 0.1868, 0.3913, 0.2694], ["Tm", 0.3765, 0.0455, 0.1165], ["Tm", 0.8835, 0.9242, 0.1556], ["Tm", 0.5627, 0.3432, 0.115], ["O", 0.0343, 0.8996, 0.2751], ["O", 0.7729, 0.0509, 0.2586], ["O", 0.8752, 0.59, 0.0453], ["Tm", 0.602, 0.1073, 0.3543], ["Tm", 0.2066, 0.8541, 0.6004], ["Tm", 0.2269, 0.5693, 0.3883], ["O", 0.5715, 0.7872, 0.7131], ["O", 0.6519, 0.2559, 0.7162], ["Tm", 0.0695, 0.1299, 0.6817], ["Tm", 0.6037, 0.167, 0.8742], ["O", 0.8141, 0.7613, 0.2312], ["O", 0.6919, 0.2266, 0.0435], ["O", 0.5809, 0.6958, 0.2362], ["O", 0.3009, 0.9562, 0.4717], ["Tm", 0.3513, 0.2749, 0.3419], ["O", 0.0106, 0.1496, 0.2989], ["Tm", 0.9317, 0.6981, 0.9034], ["Tm", 0.5145, 0.5448, 0.3443], ["O", 0.8287, 0.4451, 0.6064], ["O", 0.3693, 0.4522, 0.484], ["O", 0.8445, 0.8815, 0.4571], ["Tm", 0.9982, 0.4979, 0.154], ["O", 0.4512, 0.0967, 0.9455], ["Tm", 0.2536, 0.3913, 0.6329], ["O", 0.1245, 0.5218, 0.0204], ["Tm", 0.4884, 0.5314, 0.8957], ["O", 0.2514, 0.1277, 0.2387], ["O", 0.2989, 0.7179, 0.5117], ["Tm", 0.6957, 0.7841, 0.3746], ["O", 0.3125, 0.7949, 0.7583], ["O", 0.4923, 0.1818, 0.2191], ["O", 0.6829, 0.0025, 0.8519], ["O", 0.4246, 0.4105, 0.2287], ["Tm", 0.4248, 0.665, 0.6483], ["O", 0.2131, 0.0726, 0.9975], ["O", 0.0663, 0.6144, 0.3013], ["O", 0.0208, 0.965, 0.7836], ["Tm", 0.1506, 0.0333, 0.3697], ["Tm", 0.8802, 0.0743, 0.4324], ["O", 0.9109, 0.3771, 0.2903], ["Tm", 0.7739, 0.4295, 0.4023], ["O", 0.8546, 0.7029, 0.712], ["Tm", 0.0611, 0.3165, 0.4011], ["O", 0.1127, 0.4722, 0.5243], ["O", 0.0582, 0.9894, 0.5326], ["Tm", 0.1064, 0.1756, 0.1115], ["O", 0.2388, 0.0419, 0.7238], ["O", 0.559, 0.7235, 0.9786], ["Tm", 0.962, 0.7465, 0.3659], ["O", 0.5917, 0.9389, 0.4512], ["O", 0.8661, 0.8574, 0.9727], ["O", 0.3604, 0.8765, 0.9954], ["O", 0.4794, 0.2004, 0.4722], ["O", 0.3572, 0.6594, 0.2837], ["O", 0.1935, 0.2992, 0.0006], ["Tm", 0.5332, 0.3523, 0.6075], ["O", 0.104, 0.7681, 0.9134], ["O", 0.1611, 0.29, 0.7625], ["O", 0.3901, 0.2742, 0.7069], ["O", 0.351, 0.5978, 0.0072], ["O", 0.7435, 0.2195, 0.4463], ["Tm", 0.3675, 0.1068, 0.5984], ["Tm", 0.4216, 0.8259, 0.3997], ["Tm", 0.8182, 0.2538, 0.6474], ["Tm", 0.4997, 0.8855, 0.8666], ["O", 0.0412, 0.5386, 0.7933], ["Tm", 0.284, 0.4438, 0.0979], ["Tm", 0.7016, 0.627, 0.1047], ["O", 0.6661, 0.4688, 0.244], ["Tm", 0.3079, 0.2166, 0.8796], ["O", 0.555, 0.6945, 0.487], ["Tm", 0.6943, 0.6082, 0.6163], ["O", 0.5539, 0.5274, 0.7119], ["O", 0.4362, 0.9122, 0.2355], ["Tm", 0.873, 0.0291, 0.8771], ["Tm", 0.6418, 0.9541, 0.6485], ["O", 0.9345, 0.2133, 0.8035], ["Tm", 0.4314, 0.7454, 0.1184], ["O", 0.9712, 0.2242, 0.5415], ["O", 0.0477, 0.7429, 0.558], ["O", 0.628, 0.4805, 0.0001], ["O", 0.9347, 0.0848, 0.0577], ["O", 0.2197, 0.2171, 0.486], ["O", 0.6182, 0.4634, 0.4861], ["Tm", 0.2076, 0.6249, 0.8776], ["O", 0.9763, 0.3193, 0.0659], ["O", 0.3197, 0.5384, 0.7502], ["O", 0.8222, 0.0368, 0.6434], ["Tm", 0.9277, 0.8689, 0.6322], ["Tm", 0.2051, 0.9228, 0.88], ["Tm", 0.0449, 0.3658, 0.8925], ["O", 0.4935, 0.0237, 0.7083], ["Tm", 0.8448, 0.2207, 0.1584], ["O", 0.8096, 0.632, 0.4513], ["O", 0.419, 0.3596, 0.9732], ["Tm", 0.9776, 0.5672, 0.6172]]}, "run_times": ["r²SCAN and HSE06 on the channel's crystal in our DFT code (8 atoms): 8 s on 16 vCPUs (Intel Xeon).", "melt, quench and vibrations of the glass with PET-MAD, 6 runs (100 atoms): 1,040 to 2,305 s each on 4 vCPUs (AMD EPYC, Intel Xeon).", "r²SCAN relaxation of the glass in our DFT code, 6 runs (100 atoms): 101 to 878 s each on 16 vCPUs (AMD EPYC, Intel Xeon).", "levels of the glass in our DFT code, once with HSE06 and twice with dielectric-dependent PBE0, 6 runs (100 atoms): 205 to 472 s each on 16 vCPUs (AMD EPYC, Intel Xeon).", "melt and quench of the insulator on the channel with PET-MAD, 10 runs (270 atoms): 822 to 1,929 s each on 16 vCPUs (AMD EPYC, Intel Xeon).", "r²SCAN relaxation of the stack in our DFT code, 10 runs (366 atoms): 177 to 464 s each on 16 vCPUs (AMD EPYC, Intel Xeon)."]}